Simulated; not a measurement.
{"formula": "Mg8Ir2Ga", "space_group": "C2/m", "property": "relaxed structure and formation energy", "method": {"name": "r²SCAN", "program": "our DFT code", "known_error": "On alloys and other crystals with few anions or none in our tests, it missed measured formation enthalpies by 0.05 eV per atom and volumes by 1.5% on average. Its competing phases and elements may have used any of our builds. Put on one zero, their energies agreed within 0.13 meV per atom in nine of ten, but about one magnetic run in fifty ended in another state."}, "notes": ["A learned potential took the relaxation's first steps, and DFT finished it. No distortion of lower symmetry was looked for, except any that an order of spins or orbitals brings, so the crystal may be unstable against one.", "The values with spin–orbit coupling rest on a further run, with no atom moved. All the others leave it out. In our tests on six compounds, our DFT code and VASP differed by 0.01 eV per atom on average in the coupling's effect on the formation energy.", "The hull is built from a list of measured and predicted phases of these elements, in the same method. Most of those were relaxed by a learned potential and then loosely by DFT, which in a few left the potential's cell as it was.", "In our tests the cohesive energies of 22 transition metals missed by 0.4 eV per atom on average, and a compound carries its elements' errors in proportion.", "The states at the Fermi level are averaged over about 0.1 eV.", "A label such as Mg1 counts that element's sites, in the structure's order.", "The formation energy is relative to hcp Mg, fcc Ir and α-Ga.", "Our list of phases has no other structure of this formula, so none was compared."], "structure": {"cell": {"a": 14.503, "b": 4.467, "c": 6.765, "beta": 113.63}, "sites": [["Mg", "4i", 0.1242, 0, 0.4481], ["Mg", "4i", 0.1753, 0, 0.9151], ["Mg", "4i", 0.3309, 0, 0.7665], ["Mg", "4i", 0.47, 0, 0.2704], ["Ir", "4i", 0.3002, 0, 0.3391], ["Ga", "2a", 0, 0, 0]], "relaxed_in": "r²SCAN", "before_relaxation": {"source": "a calculated one from the Alexandria database", "space_group": "C2/m", "cell": {"a": 14.741, "b": 4.49, "c": 6.824, "beta": 113.99}, "sites": [["Mg", "4i", 0.123, 0, 0.4472], ["Mg", "4i", 0.1744, 0, 0.9142], ["Mg", "4i", 0.3277, 0, 0.7605], ["Mg", "4i", 0.472, 0, 0.2712], ["Ir", "4i", 0.303, 0, 0.3353], ["Ga", "2a", 0, 0, 0]]}}, "values": {"formation_energy_eV_per_atom": -0.274, "energy_above_hull_meV_per_atom": 60, "cohesive_energy_eV_per_atom": 3.07, "band_gap_eV": 0.0, "states_at_fermi_level_per_eV_per_atom": 0.29, "unenhanced_sommerfeld_coefficient_mJ_per_K2_per_mol_of_atoms": 0.69, "density_g_per_cm3": 5.37, "volume_Å3_per_atom": 18.25, "magnetic_order": "none", "formation_energy_with_spin_orbit_eV_per_atom": -0.262, "band_gap_with_spin_orbit_eV": 0.0, "states_at_fermi_level_with_spin_orbit_per_eV_per_atom": 0.3, "dimensions_of_bonding": 3, "is_polar": false, "nearest_neighbours_Å": {"Mg–Ir": 2.65, "Mg–Ga": 2.82}, "neighbours": {"Mg1": "3 Ir (2 at 2.65 and 1 at 2.93 Å), 1 Ga at 2.84 Å and 6 Mg at 2.88 to 3.05 Å", "Mg2": "3 Ir (1 at 2.71 and 2 at 2.93 Å), 8 Mg at 2.81 to 3.13 Å and 1 Ga at 2.82 Å [distorted cuboctahedron]", "Mg3": "3 Ir (1 at 2.74 and 2 at 2.83 Å), 8 Mg at 2.81 to 3.19 Å and 2 Ga at 3.22 Å", "Mg4": "1 Ir at 2.68 Å, 7 Mg at 2.87 to 3.19 Å and 2 Ga at 3.03 Å", "Ir": "10 Mg at 2.65 to 2.93 Å", "Ga": "12 Mg at 2.82 to 3.22 Å [cuboctahedron]"}, "shortest_distances_of_other_pairs_Å": {"Ir–Ir": 3.79}, "lowest_mixture_of_other_formulas": [{"formula": "Mg44Ir7", "space_group": "F-43m", "share_of_atoms": 0.605, "formation_energy_eV_per_atom": -0.228, "structure_is_from": "the Materials Project"}, {"formula": "Mg2IrGa", "space_group": "P6_3/mmc", "share_of_atoms": 0.364, "formation_energy_eV_per_atom": -0.508, "structure_is_from": "Alexandria"}, {"formula": "Mg3Ir", "space_group": "P6_3cm", "share_of_atoms": 0.032, "formation_energy_eV_per_atom": -0.35, "structure_is_from": "the Materials Project"}], "energy_above_that_mixture_meV_per_atom": 60}, "notes_on_the_results": {"notes": ["No lower state came from starting with parallel or opposed spins."]}, "run_times": {"relaxation_and_ground_state": ["The learned potential PET-MAD, first guess at the structure, which DFT may not use (11 atoms): 11 s on 4 vCPUs (AMD EPYC).", "Our DFT code, r²SCAN single point, 5 runs (11 atoms): from 12 s (48 k-points, spin-polarised) to 15 s (200 k-points, light settings) on 4 vCPUs (AMD EPYC), summing to 66 s.", "Our DFT code, r²SCAN single point, 8 runs: from 9 s (11 atoms, 160 k-points, spin-polarised, light settings) to 19 s (22 atoms, 96 k-points, spin-polarised, light settings) on 16 vCPUs (AMD EPYC), summing to 1.8 min.", "Our DFT code, r²SCAN relaxation (11 atoms, 192 k-points, 14 steps): 24 s on 16 vCPUs (AMD EPYC).", "Our DFT code, r²SCAN single point with band energies (11 atoms, 243 k-points, bands at 282 k-points): 11 s on 16 vCPUs (AMD EPYC).", "Our DFT code, r²SCAN single point with density of states (11 atoms, 135 k-points, 1,080-point k-mesh for the density of states): 11 s on 16 vCPUs (AMD EPYC).", "Our DFT code, r²SCAN+SOC single point with density of states (11 atoms, 135 k-points, 1,080-point k-mesh for the density of states): 37 s on 16 vCPUs (AMD EPYC).", "Together these used 56 vCPU-minutes."]}}